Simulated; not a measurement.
{"formula": "NiInSn", "space_group": "F-43m", "property": "optical response and colour of a metal", "method": {"name": "r²SCAN", "program": "dft", "known_error": "In our tests on 21 metals, its reflectance near 633 nm missed the measured one by 4 percentage points in the median, but by 19 to 28 in copper, TiN and AuAl₂, and in an earlier test by 38 in VN."}, "notes": ["The spectrum is that of independent particles, without local fields or spin–orbit coupling. The free electrons' damping isn't calculated, but taken as 0.1 eV. The transitions between bands are smeared by 0.1 eV, and their lifetimes, which would smooth peaks and dips, are left out.", "A reflectance is a flat surface's at normal incidence, and the colour is that of its mirror reflection in daylight. They and ε are means over polarisations. The film is free-standing and has that mean ε, and the sunlight is AM1.5G. The sphere is far smaller than the wavelength, and a value for a range is a mean over photon energy. The dip is the lowest clear local minimum from 390 to 750 nm, and its place is only rough.", "The lowest plasmon is taken as the first energy at which ε₁ rises through zero with an ε₂ under 2, or under 5 if that zero is sharp. The strongest peak of energy loss can lie far higher. Over 8 eV ε₁ often grazes zero, so the plasmon can be many eV wide, and another zero could have counted. Its energy hasn't been tested against measurement."], "structure": {"cell": {"a": 6.168}, "sites": [["Ni", "4a", 0, 0, 0], ["In", "4c", 0.25, 0.25, 0.25], ["Sn", "4d", 0.75, 0.75, 0.75]], "relaxed_in": "r²SCAN", "starting_structure": "a calculated one from the Open Quantum Materials Database"}, "values": {"unscreened_plasma_energy_of_free_electrons_eV": 6.94, "lowest_plasmon_eV": 13.56, "interband_onset_eV": null, "reflectance_percent": {"450 nm": 64, "550 nm": 63, "633 nm": 48, "650 nm": 46}, "permittivity_at_633_nm": {"ε1": 13, "ε2": 20}, "dip_in_reflectance": {"wavelength_nm": 720, "reflectance_percent": 40}, "interband_ε2": {"0.5 eV": 30, "0.75 eV": 14, "1 eV": 9.8, "1.25 eV": 9.0, "1.5 eV": 9.2, "2 eV": 22, "3 eV": 12, "5 eV": 8.2}, "colour_CIELAB": {"L*": 83, "a*": -10, "b*": -2, "C*": 10}, "sunlight_absorbed_by_an_opaque_piece_percent": 36, "daylight_through_a_10_nm_film_percent": 13, "absorption_of_a_small_sphere_in_water_um2_per_um3": {"400 to 700 nm": 13, "700 to 1350 nm": 8.1}, "mean_interband_ε2_from_800_to_2500_nm": 12}, "ground_state": {"method": "r²SCAN", "program": "dft", "energy_above_hull_meV_per_atom": 0, "magnetic_order": "none"}, "notes_on_the_results": {"notes": ["The mean ε₁ first rises through zero at 1.60 eV, but with an ε₂ of 11 that is too damped to count as a plasmon. The lowest zero that is sharp, or has little loss, is the plasmon at 13.56 eV.", "Up to 8 eV, the mean ε₂ of the transitions between bands has a local peak of 35 at 2.2 eV. It is already over 1 at 0.3 eV, the lowest energy that is looked at, so no onset is given. A clear window, in which it stays under 1 just above the plasmon, is looked for only where the plasmon lies under 5 eV.", "Between 0.5 and 5 eV, a small sphere of it in water absorbs with its most prominent peak at 1.53 eV, where its cross-section for each volume is 15 μm² per μm³ and ε is −2.9 + 11i. By 5 eV that cross-section has risen further, to 64. The sphere's plasmon needs ε₁ near −3.5 and a small ε₂."]}, "run_times": {"this_property": ["r²SCAN single point with independent-particle optics (3 atoms, 1,024 k-points, 46 bands, k·p interpolation between the k-points): 19 s on 4 vCPUs (AMD EPYC)."]}}